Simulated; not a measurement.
{"material": "amorphous SiO₂/largely crystalline HfO₂ with an oxide layer of 75% Ho and 25% Ge", "family": "dipole layers between amorphous silica and largely crystalline hafnia", "design": {"dopant": "Ho", "codopant": "Ge", "share": 25}, "added_cations_1e14_per_cm2": {"Ge": 1.81, "Ho": 5.44}, "method": "Learned potentials made this structure. NEP89 quenched the two films, and PET-MAD relaxed them, and then, with every mass set to 25 u, melted the middle of the stack at 5000 K, held it at 3200 K for 4.5 ps, cooled it to 1400 K in 9 ps and then to 100 K, and relaxed it. r²SCAN in our DFT code at 500 eV (PAW, Γ point, dipole correction) then relaxed it for up to 12 steps, towards 0.12 eV/Å. Atoms tagged 0 stayed where the potentials put them, and those tagged 2 moved as one body. The undoped stacks' and crystalline oxides' values were calculated beforehand in our DFT code, with the same PAW files. A threshold shift is the vacuum step of a blank, which is the same stack with a layer of HfO₂, less this stack's. The learned potential is poor for open 4f shells, so it melted Y in place of Ho, and only the DFT relaxation tells the two apart. There Ho is trivalent, with its 4f electrons held in the core, so their levels are left out of the gap.", "check_against_measurements": "This method missed its check: for six elements, differences between mean shifts were 0.32 V off, where 0.25 was allowed and predicting no change gives 0.44. That supports a large change's direction, and not its size. The other quantities are unchecked. No measured shift was compared for Ge. No measured shift was compared for Ho.", "limits": "There is no silicon channel, gate metal or fixed charge, and the layer was put at the interface by hand. The potentials have no explicit long-range electrostatics. PET-MAD's energies favour large dipoles more than r²SCAN's do, so it probably exaggerates differences between layers. The slab's free faces can set its gap. The melt's height is fixed by an assumed volume for each oxide, which the added thickness mostly repeats.", "note": "This is one small glass. Its step scatters from glass to glass by 0.6 to 1.2 V, depending on the layer, so only the mean of many is a prediction. A state's shares are as our DFT code divides it among the atoms, and another division would give other shares.", "caution": "Some of these results are doubtful; see the notes after them.", "zero_of_the_shifts": "The blank only adds HfO₂ to HfO₂, which should shift nothing, yet its vacuum step lies 0.26 ± 0.05 V from that of the stack with no layer, for an unknown cause. So the zero of these shifts is unsure by about that much, and those from the blank were mostly more negative than the measured ones.", "threshold_shift_of_all_cells_V": {"mean": -0.332, "standard_error": 0.077, "cells": 127, "mean_from_the_stack_with_no_layer": -0.067}, "r2SCAN": {"vacuum_step_hafnia_less_silica_eV": -0.299, "slab_gap_eV": 3.868, "highest_filled_state_shares": {"O": 0.95, "Si": 0.0, "Hf": 0.04, "Ho": 0.0, "Ge": 0.0}, "lowest_empty_state_shares": {"O": 0.44, "Si": 0.0, "Hf": 0.55, "Ho": 0.01, "Ge": 0.0}, "threshold_shift_V": -0.931, "largest_force_left_eV_per_angstrom": 0.189, "dopants": {"Ge": {"effective_coordination_number": 3.93, "oxygen_bond_angstrom": 1.756, "share_of_its_oxygens_on_Si": 0.38, "share_of_its_oxygens_on_Hf": 0.25}, "Ho": {"effective_coordination_number": 5.71, "oxygen_bond_angstrom": 2.293, "share_of_its_oxygens_on_Si": 0.32, "share_of_its_oxygens_on_Hf": 0.6}}, "Si_O_Si_bridges": 44, "oxygens_on_one_Si": 8, "O_O_bonds": 0}, "structure_from_the_learned_potentials": {"cell_angstrom": [10.5, 10.5, 29.0], "elements": "O Si O O Si Si O O O O O Si O Si O Si O O Si O O O O Si Si O Si O Si O Si O O O Si Si O O Si O O O Si O Si O Si Si Si O O O Si Si O O O Si O O O O O O O Si O O O O O O O O O Hf Hf O O O O O O O O Hf O O O O O O O Hf O O O O O O Hf Hf O O O O Hf O Hf Hf O O O Hf Hf O O O O Hf O O O Hf O Hf O O O Hf Hf Hf O Hf O Hf O Hf Hf Hf Hf O O Hf Ho Ge O O Ho O O O Ho O O Ho O O O Ho O O Ho Ge O", "tags": "100000110010011000101101101111001010101110010001001100001110001000001010212211122222122112221212211112211111122111121221112122222222221111221111111111111111111111111", "positions_angstrom": [[8.329, 9.523, 9.561], [5.124, 1.172, 6.152], [5.323, 3.706, 8.49], [8.865, 1.651, 5.855], [7.66, 2.62, 6.374], [10.136, 1.412, 6.825], [8.208, 2.934, 12.718], [3.96, 0.42, 10.158], [8.237, 4.099, 6.122], [4.528, 6.225, 8.496], [10.266, 9.784, 12.365], [8.641, 9.618, 7.982], [7.549, 8.554, 5.131], [7.73, 2.841, 14.322], [2.822, 3.531, 12.431], [0.167, 6.698, 8.516], [8.772, 8.165, 7.28], [3.753, 8.69, 8.957], [2.916, 10.003, 9.345], [9.89, 0.076, 7.704], [1.65, 5.604, 11.256], [4.642, 1.126, 12.473], [0.75, 8.021, 7.72], [9.12, 6.836, 11.275], [0.78, 0.063, 11.408], [2.434, 0.303, 8.016], [7.178, 8.872, 10.492], [8.006, 7.968, 11.58], [2.35, 4.125, 10.985], [3.553, 4.409, 9.988], [5.025, 7.752, 8.541], [9.002, 6.321, 5.312], [6.1, 1.85, 10.252], [10.246, 2.674, 7.854], [9.014, 3.926, 11.746], [6.013, 2.256, 8.687], [0.064, 1.098, 10.338], [3.163, 4.462, 7.093], [10.489, 2.534, 9.555], [1.702, 5.793, 13.918], [6.278, 9.951, 11.275], [3.552, 1.296, 5.772], [1.809, 5.321, 6.791], [1.821, 0.842, 12.504], [9.44, 5.14, 6.34], [1.423, 5.681, 8.344], [2.34, 0.419, 6.406], [0.814, 5.713, 12.625], [8.935, 7.883, 5.672], [7.305, 10.165, 7.258], [1.716, 9.663, 10.389], [10.43, 4.268, 12.569], [4.047, 4.688, 8.485], [1.264, 8.144, 6.171], [5.156, 1.198, 7.79], [0.493, 4.634, 6.07], [6.216, 7.909, 9.631], [5.266, 0.698, 11.035], [9.254, 3.305, 10.282], [9.471, 5.82, 7.818], [0.996, 1.225, 6.0], [10.416, 8.448, 5.267], [10.162, 6.903, 12.571], [2.024, 6.709, 5.924], [6.22, 2.295, 5.662], [6.49, 9.203, 6.209], [7.465, 2.416, 7.978], [5.609, 8.139, 7.065], [10.036, 7.067, 9.965], [2.268, 9.375, 5.884], [1.35, 3.245, 10.049], [5.518, 10.246, 5.475], [4.457, 5.091, 23.82], [3.074, 4.285, 19.808], [6.941, 10.34, 22.052], [8.416, 3.34, 23.439], [8.416, 8.741, 17.255], [6.576, 5.689, 17.388], [0.992, 1.427, 15.69], [1.692, 3.337, 22.053], [4.459, 8.589, 23.816], [6.938, 3.341, 22.056], [9.664, 3.348, 21.852], [4.46, 1.59, 23.816], [0.12, 8.783, 20.201], [5.826, 5.091, 22.346], [4.417, 10.342, 21.859], [10.424, 4.344, 15.428], [6.42, 8.538, 17.61], [1.692, 6.836, 22.055], [2.017, 1.585, 23.866], [9.711, 1.592, 23.805], [0.774, 5.253, 20.287], [0.578, 5.087, 22.338], [4.222, 6.288, 18.493], [7.271, 8.591, 23.867], [2.016, 5.084, 23.868], [0.544, 1.691, 20.143], [1.858, 7.373, 19.068], [5.745, 1.586, 20.138], [3.489, 4.682, 16.972], [0.581, 8.586, 22.336], [4.413, 6.842, 21.861], [5.886, 5.082, 20.19], [8.216, 7.177, 19.13], [4.573, 3.157, 17.813], [0.575, 3.528, 19.046], [2.123, 6.203, 16.604], [1.762, 8.471, 17.317], [0.582, 1.586, 22.335], [7.272, 1.589, 23.866], [8.149, 10.143, 18.96], [1.936, 3.303, 17.724], [10.271, 0.049, 19.295], [4.899, 3.404, 19.742], [2.017, 8.588, 23.867], [1.586, 10.304, 18.161], [6.94, 6.84, 22.057], [1.694, 10.337, 22.05], [10.144, 6.877, 19.561], [8.652, 6.949, 15.704], [3.766, 0.832, 14.832], [9.71, 5.092, 23.812], [0.021, 6.044, 16.273], [9.712, 8.588, 23.807], [8.417, 6.838, 23.44], [4.412, 3.345, 21.861], [9.664, 6.841, 21.851], [7.27, 5.09, 23.869], [3.162, 3.336, 23.445], [8.418, 10.338, 23.437], [5.829, 1.589, 22.345], [9.667, 10.34, 21.851], [3.164, 10.336, 23.443], [0.771, 8.117, 15.409], [6.246, 6.811, 18.989], [5.009, 0.299, 17.65], [3.036, 6.221, 20.097], [3.164, 6.836, 23.445], [5.83, 8.59, 22.344], [6.134, 10.263, 19.212], [10.194, 5.24, 18.104], [9.772, 2.292, 18.007], [6.673, 6.052, 15.528], [4.57, 3.055, 14.003], [9.923, 1.507, 16.458], [8.388, 5.398, 11.419], [7.885, 9.471, 15.448], [3.322, 7.256, 14.72], [8.945, 2.056, 15.092], [3.023, 3.264, 15.467], [3.412, 8.951, 13.264], [9.602, 8.727, 14.155], [9.738, 10.359, 17.081], [4.635, 5.21, 15.335], [1.168, 3.135, 14.286], [5.698, 8.533, 20.142], [3.426, 8.805, 16.298], [6.378, 2.005, 14.497], [5.558, 9.646, 15.776], [5.596, 7.619, 14.874], [7.354, 4.392, 14.641], [2.986, 1.365, 16.955], [3.282, 0.145, 13.272], [10.247, 7.848, 17.715]]}, "structure_after_r2SCAN": {"cell_angstrom": [10.5, 10.5, 29.0], "elements": "O Si O O Si Si O O O O O Si O Si O Si O O Si O O O O Si Si O Si O Si O Si O O O Si Si O O Si O O O Si O Si O Si Si Si O O O Si Si O O O Si O O O O O O O Si O O O O O O O O O Hf Hf O O O O O O O O Hf O O O O O O O Hf O O O O O O Hf Hf O O O O Hf O Hf Hf O O O Hf Hf O O O O Hf O O O Hf O Hf O O O Hf Hf Hf O Hf O Hf O Hf Hf Hf Hf O O Hf Ho Ge O O Ho O O O Ho O O Ho O O O Ho O O Ho Ge O", "tags": "100000110010011000101101101111001010101110010001001100001110001000001010212211122222122112221212211112211111122111121221112122222222221111221111111111111111111111111", "positions_angstrom": [[8.288, 9.57, 9.552], [5.124, 1.172, 6.152], [5.323, 3.706, 8.49], [8.865, 1.651, 5.855], [7.66, 2.62, 6.374], [10.136, 1.412, 6.825], [8.018, 3.04, 12.558], [3.954, 0.446, 10.114], [8.237, 4.099, 6.122], [4.528, 6.225, 8.496], [10.142, 9.861, 12.179], [8.641, 9.618, 7.982], [7.549, 8.554, 5.131], [7.474, 2.833, 14.13], [2.79, 3.668, 12.411], [0.167, 6.698, 8.516], [8.772, 8.165, 7.28], [3.753, 8.69, 8.957], [2.912, 10.004, 9.342], [9.89, 0.076, 7.704], [1.604, 5.674, 11.172], [4.551, 1.343, 12.362], [0.75, 8.021, 7.72], [9.024, 6.908, 11.189], [0.701, 0.132, 11.299], [2.434, 0.303, 8.016], [7.124, 8.95, 10.487], [7.939, 8.043, 11.572], [2.311, 4.191, 10.955], [3.532, 4.416, 9.969], [5.025, 7.752, 8.541], [9.002, 6.321, 5.312], [6.121, 1.87, 10.236], [10.246, 2.674, 7.854], [8.894, 4.019, 11.646], [6.013, 2.256, 8.687], [-0.013, 1.136, 10.215], [3.163, 4.462, 7.093], [10.449, 2.593, 9.529], [1.519, 5.913, 13.844], [6.223, 10.015, 11.278], [3.552, 1.296, 5.772], [1.809, 5.321, 6.791], [1.683, 1.013, 12.346], [9.44, 5.14, 6.34], [1.423, 5.681, 8.344], [2.34, 0.419, 6.406], [0.713, 5.816, 12.503], [8.935, 7.883, 5.672], [7.305, 10.165, 7.258], [1.681, 9.703, 10.346], [10.305, 4.382, 12.464], [4.047, 4.688, 8.485], [1.264, 8.144, 6.171], [5.156, 1.198, 7.79], [0.493, 4.634, 6.07], [6.204, 7.944, 9.628], [5.225, 0.773, 11.021], [9.207, 3.392, 10.201], [9.471, 5.82, 7.818], [0.996, 1.225, 6.0], [10.416, 8.448, 5.267], [10.108, 7.008, 12.406], [2.024, 6.709, 5.924], [6.22, 2.295, 5.662], [6.49, 9.203, 6.209], [7.465, 2.416, 7.978], [5.609, 8.139, 7.065], [9.95, 7.138, 9.889], [2.268, 9.375, 5.884], [1.305, 3.288, 10.055], [5.518, 10.246, 5.475], [4.449, 5.624, 23.371], [3.204, 4.942, 19.175], [6.934, 10.873, 21.604], [8.408, 3.874, 22.991], [8.3, 9.242, 17.129], [6.657, 6.34, 16.976], [0.923, 1.664, 15.438], [1.684, 3.87, 21.605], [4.451, 9.122, 23.368], [6.931, 3.874, 21.608], [9.656, 3.882, 21.403], [4.452, 2.123, 23.368], [-0.009, 9.249, 19.733], [5.819, 5.624, 21.898], [4.409, 10.875, 21.411], [10.395, 4.365, 15.401], [6.278, 9.12, 17.343], [1.684, 7.37, 21.607], [2.009, 2.118, 23.418], [9.704, 2.125, 23.357], [0.799, 5.732, 19.84], [0.57, 5.621, 21.89], [4.191, 7.016, 18.136], [7.263, 9.124, 23.419], [2.008, 5.618, 23.42], [0.527, 2.189, 19.793], [1.684, 7.873, 18.619], [5.747, 2.117, 19.732], [3.305, 5.018, 16.781], [0.573, 9.119, 21.888], [4.405, 7.376, 21.413], [5.967, 5.59, 19.737], [8.139, 7.8, 18.794], [4.65, 3.612, 17.418], [0.353, 3.962, 18.707], [1.963, 6.519, 16.36], [1.5, 8.963, 16.882], [0.574, 2.12, 21.887], [7.264, 2.122, 23.418], [8.023, 10.721, 18.605], [1.833, 3.6, 17.568], [10.188, 0.573, 18.999], [4.966, 3.933, 19.314], [2.009, 9.121, 23.419], [1.514, 10.761, 17.881], [6.933, 7.373, 21.609], [1.686, 10.871, 21.602], [10.064, 7.314, 19.126], [8.633, 6.835, 14.85], [3.579, 1.174, 14.665], [9.702, 5.626, 23.364], [-0.094, 6.235, 15.866], [9.704, 9.122, 23.359], [8.41, 7.372, 22.992], [4.404, 3.879, 21.413], [9.656, 7.374, 21.403], [7.262, 5.623, 23.421], [3.154, 3.869, 22.997], [8.41, 10.872, 22.989], [5.821, 2.123, 21.897], [9.66, 10.874, 21.403], [3.156, 10.869, 22.994], [0.716, 8.39, 14.974], [6.152, 7.358, 18.621], [4.848, 0.757, 17.303], [2.951, 6.826, 19.651], [3.156, 7.369, 22.997], [5.822, 9.124, 21.896], [5.996, 10.775, 18.849], [9.947, 5.601, 17.777], [9.635, 2.571, 17.738], [6.546, 6.307, 15.1], [4.568, 3.304, 13.996], [9.862, 1.828, 16.18], [8.261, 5.488, 11.31], [7.818, 9.617, 15.23], [3.207, 7.539, 14.545], [8.767, 2.243, 14.891], [2.927, 3.576, 15.333], [3.392, 9.229, 13.092], [9.4, 8.796, 13.911], [9.762, 10.657, 16.813], [4.468, 5.583, 15.133], [1.174, 3.342, 14.112], [5.647, 9.054, 19.792], [3.256, 9.148, 16.015], [6.239, 1.832, 14.348], [5.462, 10.014, 15.464], [5.502, 7.934, 14.612], [6.756, 4.292, 14.397], [2.882, 1.703, 16.764], [3.16, 0.41, 13.142], [10.04, 8.083, 17.173]]}, "notes_on_the_results": {"known_limit": "Where our DFT code holds a lanthanide's 4f shell in the core, it uses pslibrary's PAW files with an added f projector. That projector was set by agreement with VASP, so a repeat in VASP isn't wholly independent. "}, "run_times": ["melt and quench of 2 cells with the learned potential PET-MAD, 64 runs (165 atoms): 2,125 to 6,753 s each on 4 vCPUs (AMD EPYC, Intel Xeon).", "r²SCAN relaxation in our DFT code, 128 runs (165 atoms): 125 to 867 s each on 16 vCPUs (AMD EPYC, Intel Xeon).", "HSE06 single point in our DFT code, 4 runs (165 atoms): 452 to 1,089 s each on 16 vCPUs (AMD EPYC, Intel Xeon)."]}